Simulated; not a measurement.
{"formula": "Ga7Se10", "space_group": "R32", "property": "Seebeck coefficient against doping and temperature", "of": {"carriers": "electrons"}, "method": {"name": "Boltzmann equation at a constant relaxation time, on HSE06's bands without spin–orbit coupling, as our own script fitted them to its levels and r²SCAN's", "program": "The DFT code and BoltzTraP2 26.3.1", "known_error": "In our only tests with gaps over 1 eV in r²SCAN, on three oxides and TiCoSb, whose gaps reach 2.2 eV, it fell short of all 14 measured coefficients, typically by a third. Those tests were with spin–orbit coupling. Our checks add no k-points between the lines that a note describes, so a value can occasionally be off by several times what they show, above all where many bands cross near an edge, as in a supercell."}, "notes": ["Each mass is that of one parabolic band with as many electrons and the same conductivity or Seebeck coefficient.", "The values without an axis are for grains of all orientations side by side.", "While one sign of carrier conducts, the coefficient depends on how the relaxation time changes with energy, and not on its length. The second set of values has scattering in proportion to the density of states, which in doped crystals missed measurements by more, nearly always falling short, and sometimes had the wrong sign.", "The highest power factor is sought among the dopings of 10¹⁷ to 10²¹ per cm³ that give the coefficient the carriers' own sign, and leave the Fermi level within 0.5 eV of the gap.", "Doping only moves the Fermi level in the static crystal's bands, which is crude at 10²¹ per cm³. Phonon drag and polarons are left out, and whether the crystal can be so doped or so heated isn't calculated.", "The remaining notes are on the crystal's structure and ground state.", "The gap in r²SCAN+rVV10 is typically 20 to 30% too narrow, by our tests."], "caution": "Some of these results are doubtful; see the notes after them.", "structure": {"cell": {"a": 13.298, "c": 16.694}, "sites": [["Ga", "6c", 0, 0, 0.0733], ["Ga", "18f", 0.0047, 0.4179, 0.7494], ["Ga", "18f", 0.0794, 0.1938, 0.2713], ["Se", "6c", 0, 0, 0.3306], ["Se", "9d", 0.5861, 0, 0], ["Se", "9e", 0.1749, 0, 0.5], ["Se", "18f", 0.0311, 0.465, 0.393], ["Se", "18f", 0.0557, 0.8648, 0.1311]], "relaxed_in": "r²SCAN+rVV10", "starting_structure": "a guess, made by putting other elements into another crystal's structure, and relaxing or resizing it with learned potentials"}, "values": {"net_doping_per_cm3": [1e+18, 1e+19, 1e+20, 1e+21], "seebeck_coefficient_microvolt_per_K": {"300 K": [-395, -237, -171, -60], "600 K": [-633, -438, -261, -99], "900 K": [-704, -506, -312, -130]}, "seebeck_coefficient_with_scattering_by_density_of_states_microvolt_per_K": {"300 K": [-301, -130, 4, 62], "600 K": [-478, -282, -99, 52], "900 K": [-560, -362, -167, 7]}, "seebeck_coefficient_by_axis_microvolt_per_K": {"a": {"300 K": [-382, -221, -155, -66], "600 K": [-621, -427, -253, -97], "900 K": [-695, -497, -304, -122]}, "c": {"300 K": [-423, -270, -195, -51], "600 K": [-652, -456, -273, -102], "900 K": [-716, -518, -323, -140]}}, "conductivity_over_relaxation_time_1e18_per_ohm_m_s": {"300 K": [0.078, 0.66, 3.7, 19], "600 K": [0.027, 0.27, 2.3, 15], "900 K": [0.018, 0.18, 1.7, 13]}, "conductivity_over_relaxation_time_by_axis_1e18_per_ohm_m_s": {"a": {"300 K": [0.08, 0.67, 3.3, 16], "600 K": [0.025, 0.24, 2.1, 13], "900 K": [0.016, 0.15, 1.5, 11]}, "c": {"300 K": [0.073, 0.65, 4.4, 25], "600 K": [0.032, 0.31, 2.8, 20], "900 K": [0.022, 0.22, 2.1, 17]}}, "fermi_level_above_the_conduction_band_bottom_eV": {"300 K": [-0.04, 0.03, 0.1, 0.2], "600 K": [-0.21, -0.1, 0.03, 0.18], "900 K": [-0.42, -0.24, -0.06, 0.15]}, "conductivity_mass_in_electron_masses": {"300 K": [0.36, 0.43, 0.77, 1.5], "600 K": [1.0, 1.1, 1.2, 1.8], "900 K": [1.6, 1.6, 1.7, 2.2]}, "seebeck_mass_in_electron_masses": {"300 K": [0.46, 0.61, 1.6, 2.0], "600 K": [1.5, 1.5, 1.7, 1.8], "900 K": [1.7, 1.7, 1.7, 1.7]}, "highest_power_factor_over_relaxation_time_1e10_W_per_m_K2_s": {"300 K": 14, "600 K": 21, "900 K": 25}, "doping_at_that_power_factor_per_cm3": {"300 K": 3e+20, "600 K": 4e+20, "900 K": 5e+20}, "seebeck_coefficient_at_that_power_factor_microvolt_per_K": {"300 K": -127, "600 K": -171, "900 K": -184}, "gap_of_these_bands_eV": 2.56}, "ground_state": {"method": "r²SCAN+rVV10", "program": "dft", "energy_above_hull_meV_per_atom": 3, "magnetic_order": "none"}, "notes_on_the_results": {"notes": ["The bands are r²SCAN's, corrected by a fit to HSE06's own levels at 32 k-points. Near the edges the fit misses a point that is left out of it by about 5 meV, on average.", "The bands have a gap of 2.56 eV, against a gap of 2.04 eV in r²SCAN.", "Within 0.3 eV of their bottom, the conduction bands have minima at Γ (one valley), at a point near k = (0.27, 0, 0.65) (2 valleys, 0.13 eV higher) and at the zone-boundary point k = (0.5, 0, 0.5) (3 valleys, 0.18 eV higher). Here k is in the reciprocal axes of the conventional cell. Valleys with a barrier of under 15 meV between them count as one. Where two bands cross, the interpolation can make the crossing look like a valley.", "These bands leave out spin–orbit coupling, which in so large a cell could need more than the 108 GiB of memory that we gave a run. It would change the coefficient wherever it splits or moves a band's edge. In the DFT code's r²SCAN, the bands have a gap of 2.02 eV with it, and a gap of 2.04 eV without.", "The sums count the calculated bands' states within 1.2 eV of the band edges, with BoltzTraP2's limit on the Fermi function's argument (fd._FD_XMAX) set to 60. For the second set, our script finds the mean squared velocity at each energy in bins of 0.005 meV, on up to eight randomly shifted k-meshes.", "BoltzTraP2 interpolated the bands from 286 k-points that symmetry leaves distinct, and misses further points near the edges by about 1 meV. The crystal's lattice planes lie up to 9.5 Å apart, so each k-point near a band edge was put on a line of 12 across the zone, at right angles to those planes. As a check, the sums were repeated with lines of half as many, with other random shifts. That changes the given tables of Seebeck coefficients and conductivities by 4% or less, with a coefficient's size taken as at least 86 μV/K and at most 500."]}, "run_times": {"this_property": ["r²SCAN single point (34 atoms, 3×3×3 k-mesh): 56 s on 4 vCPUs (AMD EPYC).", "r²SCAN single point (34 atoms, 54 k-points): 32 s on 16 vCPUs (AMD EPYC).", "r²SCAN single point with band energies, 6 runs (34 atoms, 3×3×3 k-mesh): from 30 s (bands at 11 k-points) to 99 s (bands at 55 k-points) on 16 vCPUs, summing to 7.1 min.", "r²SCAN single point with band energies, 7 runs (34 atoms, 3×3×3 k-mesh): from 21 s (bands at 4 k-points) to 1.9 min (bands at 36 k-points) on 16 vCPUs, summing to 5.4 min.", "Gaussian-process model of a hybrid's correction to the bands, 3 runs: 1 s each on 4 vCPUs (AMD EPYC), summing to 3 s.", "HSE06 single point with band energies, 5 runs (34 atoms, 4 k-points, bands at 6 k-points, light settings): 69 s to 3.7 min each on 16 vCPUs, summing to 13 min.", "BoltzTraP2, band interpolation and Boltzmann transport, 2 runs (34 atoms, 20 bands): 13 s (178 irreducible k-points) and 18 s (286 irreducible k-points) on 4 vCPUs (Intel Xeon).", "BoltzTraP2, band interpolation and search for valleys (34 atoms, 20 bands, 72 irreducible k-points): 4 s on 4 vCPUs (Intel Xeon).", "Together these used 7.0 vCPU-hours."]}}